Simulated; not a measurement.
{"formula": "Mn4Ir2GaSi", "space_group": "P-4m2", "property": "orbital make-up of the electronic states", "method": {"name": "r²SCAN, with Löwdin's projections of the states", "program": "our DFT code", "known_error": "In our tests on 61 crystals, our DFT code and VASP agreed within 0.05 eV on a centre and 1 point on a share nine times in ten, but another choice of orbitals often changes a share by 10 to 60% of itself, and typically moves a centre by 0.1 eV, or by 0.3 for an early metal's d and 0.7 for a metal's p."}, "notes": ["Our DFT code projects the states on free atoms' orbitals, made orthogonal by Löwdin's method, and our own script averages over energy, so counts and shares are approximate.", "A shell's centre is the mean energy of the middle 80% of its filled states, over all its element's atoms, and its marks are the means around their 10% and 90% points. Its count includes its share of the bonds, so a formally empty shell has one too.", "Energies are from the Fermi level, and states are counted down to −12 eV, or −17 for Ga 4s, Ga 4p and Si 3p. A shell may have gaps between its marks, so its centre is a mean and needn't be a level. Weight in a distant band can pull a mark far out, and the centre too.", "Densities of states are of both spins, and are converged to about 5%, except beside narrow peaks and in dips. Those at the Fermi level are averaged over about 0.1 eV, so beside a steep edge they take in its tail.", "The rest of the states lies in shells that aren't named, such as most elements' outer s, or in no orbital, as between the atoms. Most metals' empty p shells aren't projected on, so their neighbours' counts and shares take in part of that weight.", "These states are calculated without spin–orbit coupling, which would split Ir 5d.", "The remaining notes are on the crystal's structure and ground state.", "r²SCAN can give a metal moments that are too large, or that the real one lacks, and can choose the wrong order.", "r²SCAN's large moments on Mn made several metals' volumes over 5% too large in our tests."], "caution": "The crystal's structure or ground state is in some doubt; see the notes after the results.", "structure": {"cell": {"a": 3.839, "c": 7.284}, "sites": [["Mn", "1a", 0, 0, 0], ["Mn", "1c", 0.5, 0.5, 0.5], ["Mn", "2g", 0, 0.5, 0.2529], ["Ir", "2g", 0, 0.5, 0.7399], ["Ga", "1b", 0.5, 0.5, 0], ["Si", "1d", 0, 0, 0.5]], "relaxed_in": "r²SCAN", "starting_structure": "a calculated one from the Open Quantum Materials Database"}, "values": {"filled_shells": {"Mn 3d": {"electrons_per_atom": 5.6, "centre_eV": -3.23, "lower_mark_eV": -5.3, "upper_mark_eV": -1.3}, "Ir 5d": {"electrons_per_atom": 8.1, "centre_eV": -3.57, "lower_mark_eV": -5.8, "upper_mark_eV": -1.4}, "Ga 4s": {"electrons_per_atom": 1.3, "centre_eV": -7.83, "lower_mark_eV": -9.6, "upper_mark_eV": -2.4}, "Ga 4p": {"electrons_per_atom": 2.7, "centre_eV": -4.14, "lower_mark_eV": -7.1, "upper_mark_eV": -1.1}, "Si 3p": {"electrons_per_atom": 3.2, "centre_eV": -4.88, "lower_mark_eV": -7.1, "upper_mark_eV": -1.2}}, "states_at_the_fermi_level_per_eV_per_atom": 0.21, "mean_states_per_eV_per_atom_in_ranges_from_the_fermi_level": {"−1.5 to 0 eV": 0.48, "−0.3 to 0 eV": 0.31, "0 to 0.3 eV": 0.18, "0 to 1.5 eV": 0.75}, "shares_at_the_fermi_level_percent": {"Mn 3d": 51, "Ir 5d": 24, "Si 3p": 7, "Ga 4p": 5, "Ga 4s": 1, "the rest": 13}, "states_at_the_fermi_level_per_eV_per_atom_of_its_element": {"Mn 3d": 0.21, "Ir 5d": 0.2, "Ga 4s": 0.015, "Ga 4p": 0.086, "Si 3p": 0.11}}, "ground_state": {"method": "r²SCAN", "program": "our DFT code", "energy_above_hull_meV_per_atom": 4, "magnetic_order": "ferrimagnetic"}, "notes_on_the_results": {"notes": ["Within 1.5 eV of the Fermi level the density of states, per eV and atom and averaged over about 0.1 eV, is highest (1.29) at +1.05 eV. Within 1.5 eV of the Fermi level it is lowest (0.18) at +0.20 eV.", "The remaining notes are on the crystal's structure and ground state.", "The crystal's relaxation moved far from the starting structure."]}, "run_times": {"this_property": ["Our DFT code, r²SCAN single point with density of states (8 atoms, 405 k-points, 2,601-point k-mesh for the density of states, spin-polarised): 36 s on 16 vCPUs (AMD EPYC)."]}}